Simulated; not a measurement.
{"series": "Al(CH3)2Cl* + TiI4* → Al(CH3)2ClI* + TiI3*, on the clean faces of conductors", "what_changes": "the face", "about": "These values are gathered from the members' own records, and the series may have further members that aren't given here. A pair of members is compared in the methods that have both. The methods disagree on it if two put it in opposite orders, each by more than any stated margin, and it's otherwise too close to tell if one is within that margin. Signs are counted likewise. A percentage is null where the mean size is within the margin. Agreement between methods doesn't show that they're right.", "quantities": [{"quantity": "the reaction's energy, in eV", "methods_and_checks": ["Plane-wave PAW DFT. rev-vdW-DF2 made the structures and vibrations, from starts that learned potentials proposed, and r²SCAN+rVV10, optB88-vdW and RPBE are single points on those structures. optB88-vdW is close kin to rev-vdW-DF2, so their agreement shows little, and RPBE has no dispersion, so it binds large fragments too weakly. A star marks what is adsorbed. Each fragment is alone in its cell on a clean face, where a film that grows is crowded and rough. Energies are electronic, with no zero-point energy unless they say so. Against 9 binding energies of H, O and small molecules on Ru, Rh and Ir, derived from measurements, the mean absolute error was 0.33 eV (29% of the mean size) in rev-vdW-DF2, 0.49 (43%) in r²SCAN+rVV10, 0.33 (29%) in optB88-vdW and 0.29 (25%) in RPBE. In rev-vdW-DF2, all of them were too strong. RPBE's error is mostly that of NH₃ and two alkanes, which it binds too weakly or not at all. In rev-vdW-DF2, 7 differences between them of over 0.2 eV (0.61 on average) were 25% off, and 100% had the right sign. So rev-vdW-DF2 missed our pass mark (0.2 eV and 25%, with differences under 50% off and 85% right in sign). Trends between faces are barely tested. No measured case had a halogen, a precursor or a large ligand, or was on Mo or a compound. In all 26 whole reactions that were checked against tabulated enthalpies (of metal halides, carbonyls and RuO₄), all four methods put the way from the gaseous precursor to the film too far uphill, by a mean 1.6 to 1.9 eV a molecule (47% to 57% of the mean size). Their spread doesn't show this error, and how it's shared among the steps is unknown."], "members": [{"member": "Al₃Ti(110)", "note": "TiI4* has a moment in r²SCAN+rVV10 that differs from rev-vdW-DF2's by over 2 μB, so that energy may include the slab's own magnetism.", "rev-vdW-DF2": -0.07, "r²SCAN+rVV10": -0.01, "optB88-vdW": -0.18, "RPBE": -0.39}, {"member": "γ-TiAl(110)", "note": "TiI4* is taken as it lands from the gas, with no full bond from its Ti to the slab. A form with one may be much lower, and may be the one in which it lands on another face. TiI4* has a moment, but r²SCAN+rVV10 would make the whole slab a magnet. So that method ran without spin, and its energy includes rev-vdW-DF2's change with spin, of -0.06 eV. TiI4* has a moment in RPBE that differs from rev-vdW-DF2's by over 2 μB, so that energy may include the slab's own magnetism. ", "rev-vdW-DF2": -1.27, "r²SCAN+rVV10": -1.31, "optB88-vdW": -1.26, "RPBE": -1.1}], "agreement": {"margin": 0.05, "all methods but RPBE": {"on_each_member's_sign": {"agree": 1, "disagree": 0, "too_close_to_tell": 1}, "on_each_pair's_order": {"agree": 1, "disagree": 0}}, "all methods": {"on_each_member's_sign": {"agree": 1, "disagree": 0, "too_close_to_tell": 1}, "on_each_pair's_order": {"agree": 1, "disagree": 0}}, "r²SCAN+rVV10 against rev-vdW-DF2": {"on_each_member's_sign": {"agree": 1, "disagree": 0, "too_close_to_tell": 1}, "on_each_pair's_order": {"agree": 1, "disagree": 0}, "mean_difference": 0.01, "mean_absolute_difference_as_percent_of_the_mean_size": 7.5, "mean_absolute_difference_in_changes_between_members_as_percent_of_their_mean_size": 8.3}, "optB88-vdW against rev-vdW-DF2": {"on_each_member's_sign": {"agree": 2, "disagree": 0}, "on_each_pair's_order": {"agree": 1, "disagree": 0}, "mean_difference": -0.05, "mean_absolute_difference_as_percent_of_the_mean_size": 9.0, "mean_absolute_difference_in_changes_between_members_as_percent_of_their_mean_size": 10.0}, "RPBE against rev-vdW-DF2": {"on_each_member's_sign": {"agree": 2, "disagree": 0}, "on_each_pair's_order": {"agree": 1, "disagree": 0}, "mean_difference": -0.075, "mean_absolute_difference_as_percent_of_the_mean_size": 36.6, "mean_absolute_difference_in_changes_between_members_as_percent_of_their_mean_size": 40.8}}}, {"quantity": "the barrier, as the rise from the reactants to the highest of them, the top and the products, in eV", "methods_and_checks": ["Plane-wave PAW DFT. rev-vdW-DF2 made the structures and vibrations, from starts that learned potentials proposed, and r²SCAN+rVV10, optB88-vdW and RPBE are single points on those structures. optB88-vdW is close kin to rev-vdW-DF2, so their agreement shows little, and RPBE has no dispersion, so it binds large fragments too weakly. A star marks what is adsorbed. Each fragment is alone in its cell on a clean face, where a film that grows is crowded and rough. Energies are electronic, with no zero-point energy unless they say so. Against 15 barriers of small molecules on Ru, Rh, Ir and NiAl, derived from measurements (three are those of functionals that match molecular beams, one of them RPBE), the mean absolute error was 0.41 eV (46% of the mean size) in rev-vdW-DF2, 0.50 (55%) in r²SCAN+rVV10, 0.35 (39%) in optB88-vdW and 0.16 (18%) in RPBE. On average rev-vdW-DF2 put the 7 from the gas 0.56 eV (77%) too low, the 5 splittings on the surface 0.29 eV (31%) too low and the 3 recombinations 0.28 eV (22%) too high. In rev-vdW-DF2, 29 differences between them of over 0.2 eV (0.87 on average) were 58% off, and 86% had the right sign. So rev-vdW-DF2 missed our pass mark (0.2 eV and 25%, with differences under 50% off and 85% right in sign). RPBE met it. Trends between faces are barely tested. No measured case had a halogen, a precursor or a large ligand, or was on Mo or a silicide. In all 26 whole reactions that were checked against tabulated enthalpies (of metal halides, carbonyls and RuO₄), all four methods put the way from the gaseous precursor to the film too far uphill, by a mean 1.6 to 1.9 eV a molecule (47% to 57% of the mean size). Their spread doesn't show this error, and how it's shared among the steps is unknown."]}]}